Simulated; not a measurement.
{"formula": "BaAuIn", "space_group": "P-62m", "property": "relaxed structure and formation energy", "method": {"name": "r²SCAN", "program": "dft", "known_error": "On alloys and other crystals with few anions or none in our tests, it missed measured formation enthalpies by 0.05 eV per atom and volumes by 1.5% on average. Its competing phases and elements may have used any of our builds. Put on one zero, their energies agreed within 0.13 meV per atom in nine of ten, but about one magnetic run in fifty ended in another state."}, "notes": ["A learned potential took the relaxation's first steps, and DFT finished it. No distortion of lower symmetry was looked for, except any that an order of spins or orbitals brings, so the crystal may be unstable against one.", "The values with spin–orbit coupling rest on a further run, with no atom moved. All the others leave it out.", "The hull is built from a list of measured and predicted phases of these elements, in the same method. Most of those were relaxed by a learned potential and then loosely by DFT, which in a few left the potential's cell as it was.", "In our tests the cohesive energies of 22 transition metals missed by 0.4 eV per atom on average, and a compound carries its elements' errors in proportion.", "The states at the Fermi level are averaged over about 0.1 eV.", "A label such as Au1 counts that element's sites, in the structure's order.", "The formation energy is relative to bcc Ba, fcc Au and tetragonal In."], "structure": {"cell": {"a": 8.207, "c": 4.528}, "sites": [["Ba", "3f", 0.419, 0, 0], ["Au", "1a", 0, 0, 0], ["Au", "2d", "1/3", "2/3", 0.5], ["In", "3g", 0.773, 0, 0.5]], "relaxed_in": "r²SCAN", "before_relaxation": {"source": "a calculated one from the Open Quantum Materials Database", "space_group": "P-62m", "cell": {"a": 8.254, "c": 4.549}, "sites": [["Ba", "3f", 0.4166, 0, 0], ["Au", "1a", 0, 0, 0], ["Au", "2d", "1/3", "2/3", 0.5], ["In", "3g", 0.7676, 0, 0.5]]}}, "values": {"formation_energy_eV_per_atom": -0.698, "energy_above_hull_meV_per_atom": 38, "cohesive_energy_eV_per_atom": 3.32, "band_gap_eV": 0.0, "states_at_fermi_level_per_eV_per_atom": 0.62, "unenhanced_sommerfeld_coefficient_mJ_per_K2_per_mol_of_atoms": 1.46, "density_g_per_cm3": 8.47, "volume_Å3_per_atom": 29.35, "magnetic_order": "none", "formation_energy_with_spin_orbit_eV_per_atom": -0.698, "band_gap_with_spin_orbit_eV": 0.0, "states_at_fermi_level_with_spin_orbit_per_eV_per_atom": 0.62, "dimensions_of_bonding": 3, "is_polar": false, "nearest_neighbours_Å": {"Au–In": 2.93, "Ba–Au": 3.34}, "neighbours": {"Ba": "5 Au (4 at 3.34 and 1 at 3.44 Å) and 6 In (2 at 3.68 and 4 at 3.74 Å)", "Au1": "6 In at 2.93 Å and 3 Ba at 3.44 Å", "Au2": "3 In at 3.26 Å and 6 Ba at 3.34 Å", "In": "4 Au (2 at 2.93 and 2 at 3.26 Å), 2 In at 3.23 Å and 6 Ba (2 at 3.68 and 4 at 3.74 Å)"}, "lowest_mixture_of_other_formulas": [{"formula": "BaAu2", "space_group": "P6/mmm", "share_of_atoms": 0.5, "formation_energy_eV_per_atom": -0.816, "structure_is_from": "the Materials Project"}, {"formula": "BaIn2", "space_group": "Imma", "share_of_atoms": 0.5, "formation_energy_eV_per_atom": -0.655, "structure_is_from": "the Materials Project"}], "energy_above_that_mixture_meV_per_atom": 38}, "notes_on_the_results": {"notes": ["Another structure of this formula, one built by analogy with a form of SrAuIn, in space group Pnma, lies 18 meV per atom below the crystal. That structure has a formation energy of −0.715 eV per atom and 28.9 Å³ per atom, and is listed with 12 atoms in its primitive cell. On its own mesh of k-points, that structure's gap is zero in r²SCAN.", "No lower state came from starting with parallel spins."]}, "run_times": {"relaxation_and_ground_state": ["The learned potential PET-MAD, first guess at the structure, which DFT may not use (9 atoms): 16 s on 4 vCPUs (AMD EPYC).", "r²SCAN single point, 5 runs (9 atoms): from 12 s (200 k-points, light settings) to 24 s (200 k-points, spin-polarised, light settings) on 4 vCPUs (AMD EPYC), summing to 1.7 min.", "r²SCAN relaxation, 2 runs (9 atoms): 10 s (200 k-points, 5 steps) and 17 s (396 k-points, 6 steps) on 16 vCPUs (AMD EPYC).", "r²SCAN single point with band energies (9 atoms, 225 k-points, bands at 98 k-points): 17 s on 16 vCPUs (AMD EPYC).", "r²SCAN single point with density of states (9 atoms, 112 k-points, 896-point k-mesh for the density of states): 36 s on 4 vCPUs (AMD EPYC).", "r²SCAN+SOC single point with density of states (9 atoms, 112 k-points, 896-point k-mesh for the density of states): 28 s on 16 vCPUs (AMD EPYC).", "Together these used 29 vCPU-minutes."]}}